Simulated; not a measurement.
{"property": "core-level binding energies and their shifts (XPS)", "surface": "Ru(0001), with a full layer of H in fcc hollows", "species": "HCHO (formaldehyde), after a reaction on the surface. It has become CH3O (with H from the slab, bonded to the surface's Ru). Within the slab 3 Ru–H bonds opened.", "structure_from": "r²SCAN+rVV10 in our DFT code relaxed it, after a search with a learned potential. That search was for the whole adsorbate and met this product on the way, so other products may lie lower, and the barrier to it wasn't calculated. In that functional it lies at -1.29 eV from the clean slab and the free adsorbate.", "series": ["Core levels of the products of the adsorption of aldehydes and ketones on Ru(0001), with a full layer of H in fcc hollows, changing the groups on the carbonyl", "Core levels of the products of the adsorption of HCHO on Ru(0001), changing how the surface is ended"], "slab": "The slab was cut from the bulk crystal, with 4 atomic layers. The lowest 2 are held at the bulk's places. Here its cell has 64 Ru, 18 H, C and O in all, on 1.01 nm², which makes 0.99 of the added species per nm².", "definition": "A binding energy is the energy that takes one electron out of that atom's core shell, with the other electrons relaxed and the nuclei held, as in the main line of an X-ray photoelectron spectrum (XPS). It counts from the Fermi level. For a shift from a gas, the clean face's work function is added. A shift is this line less the other, so that a positive one is a higher binding energy. Its initial-state part is the change in the depth of the shell's Kohn–Sham level without a hole, and its final-state part is the rest, which is negative where the hole is better screened. Satellites, multiplets and vibrations are left out.", "method": "Plane-wave PAW DFT in VASP 6.6.1, in r²SCAN, RPBE and PBEsol, all on that one structure, with a cutoff of 450 eV, real-space projectors, Gaussian smearing of 0.15 eV, a shifted 3×3 mesh, and the Coulomb kernel cut off across the vacuum. The PAW files are Ru, H, C and O. Each energy is the difference of two self-consistent total energies, with and without the hole (ΔSCF). The hole is spherical and has no spin, and the rest of the core is frozen. The runs have no spin. The electron goes to the Fermi level. Our own classical correction, for a charge and its mirror image with the calculated dipole, takes out the repulsion of the hole's periodic images. Charges are Bader's, from critic2, and count the hole's own. They're only a rough guide to a shift, since a hole makes its atom's basin swell, and the border between two atoms of one element moves easily. So a species' gain of Bader electrons overstates what the hole draws from the slab, most of all where its atom is bonded to the surface. A bond here is a distance within about 0.4 Å of the sum of two covalent radii.", "scale": "The calculation gives only differences, so each functional is made to match one measured line of each element, which no shift depends on: O 1s at 539.9 eV in H2O gas (as given by Ozaki et al., 2016); C 1s at 290.84 eV in CH4 gas (as given by Wang and Chong, 2025); Ru 3d5/2 at 280 eV from the Fermi level in ruthenium (as given by the X-Ray Data Booklet).", "known_errors": "Our lab check was on faces of metals, clean and with atoms or small molecules. r²SCAN missed 19 measured shifts of the substrate's own top atoms by 0.07 eV on average, or 20% of their mean size (RPBE by 0.06 eV and PBEsol by 0.06 eV), and by 0.1 at most, and had the right sign in 15 of the 15 of 0.2 eV or more. It missed 34 binding energies by 0.20 eV on average, or 0.05% (RPBE by 0.26 eV and PBEsol by 0.27 eV), and by 0.7 at most. In a change of those from one species or surface to another it missed by 0.29 eV, or 23% of the changes' mean size. That met our own marks. On the molecules by which we chose the PAW files, r²SCAN's shifts differed on average from those of all-electron PySCF, whose whole core relaxes, by 0.03 eV for O (2%; 8 molecules; 0.05 eV in the final-state part alone), 0.05 eV for C (1%; 10 molecules; 0.03 eV in the final-state part alone) and 0.34 eV for Ru (5%; 3 molecules; 0.07 eV in the final-state part alone). In tests on Al, Cu or Ru, a line moved by 0.02 eV on average and 0.07 at most with the holes twice as far apart, at the same coverage (6 holes, in PBEsol); by 0.01 eV on average and 0.02 at most with a finer k-mesh (6 holes, in PBEsol); by 0.04 eV on average and 0.14 at most with a cutoff of 600 eV and exact projectors (6 holes, in r²SCAN). At the top of a tall species the holes' distance moved one by 0.11 eV. No thicker slab of a metal was tested. No shift of a surface species from a free molecule was checked against measurements, and such a one also has the error of the face's vacuum level. The lines are for this coverage, and include the field of the species in the other cells. In three PBEsol tests outside metals, a quarter of the coverage moved a line by 0.14 to 0.37 eV, or 14 to 27% of the species' change to the vacuum level. A line also depends on its structure: bonds 0.02 Å shorter moved one molecule's Hf 4f by 0.22 eV.", "substrate": {"about": "Its own lines are of a hole in a supercell of 96 atoms of the bulk crystal, at the slab's calculated lattice. The scales' crystals have lattices of their own, so even a pure metal's line can differ a little from the one that sets its scale.", "binding_energy_eV": {"Ru 3d5/2": {"r²SCAN": 279.99, "RPBE": 280.0, "PBEsol": 279.99}}, "clean_face's_work_function_eV": {"r²SCAN": 5.0, "RPBE": 4.84, "PBEsol": 5.03}, "work_function_with_the_species_in_r²SCAN_eV": 4.42}, "lines": [{"line": "O 1s", "atom": "O1", "which_is": "O in CH3O, bonded to C, and to 3 Ru of the surface", "atoms_like_it_with_itself": 1, "bond_lengths_ang": {"C": [1.42], "surface Ru": [2.13, 2.14, 2.14]}, "height_over_the_clean_face's_outermost_heavy_atom_ang": 1.5, "binding_energy_eV": {"r²SCAN": 531.38, "RPBE": 531.43, "PBEsol": 531.66}, "shifts": [{"from": "free HCHO's O bonded to C", "eV": {"r²SCAN": -3.06, "RPBE": -3.19, "PBEsol": -2.92}, "initial-state_part_in_r²SCAN_eV": 1.64, "final-state_part_in_r²SCAN_eV": -4.7}], "in_r²SCAN": {"bader_charge_without_and_with_the_hole_e": [-1.05, -0.7], "species'_gain_of_bader_electrons_with_the_hole": 0.56, "correction_for_the_hole's_images_already_included_eV": -0.02}}, {"line": "C 1s", "atom": "C2", "which_is": "C in CH3O, bonded to 3 H and O", "atoms_like_it_with_itself": 1, "bond_lengths_ang": {"H": [1.09, 1.09, 1.09], "O": [1.42]}, "height_over_the_clean_face's_outermost_heavy_atom_ang": 2.9, "binding_energy_eV": {"r²SCAN": 286.01, "RPBE": 285.99, "PBEsol": 285.95}, "shifts": [{"from": "free HCHO's C bonded to 2 H and O", "eV": {"r²SCAN": -3.63, "RPBE": -3.65, "PBEsol": -3.61}, "initial-state_part_in_r²SCAN_eV": -0.47, "final-state_part_in_r²SCAN_eV": -3.16}], "in_r²SCAN": {"bader_charge_without_and_with_the_hole_e": [0.49, -0.6], "species'_gain_of_bader_electrons_with_the_hole": 0.45, "correction_for_the_hole's_images_already_included_eV": -0.09}}, {"line": "Ru 3d5/2", "atom": "Ru3", "which_is": "surface Ru bonded to 2 H and 9 Ru, and to O of the species", "atoms_like_it_with_itself": 3, "bond_lengths_ang": {"H": [1.88, 1.88], "Ru": "2.63 to 2.74", "species O": [2.13]}, "height_over_the_clean_face's_outermost_heavy_atom_ang": 0.0, "binding_energy_eV": {"r²SCAN": 279.99, "RPBE": 279.99, "PBEsol": 279.98}, "shifts": [{"from": "the substrate's own line", "eV": {"r²SCAN": -0.01, "RPBE": -0.01, "PBEsol": -0.01}, "initial-state_part_in_r²SCAN_eV": 0.04, "final-state_part_in_r²SCAN_eV": -0.05}], "in_r²SCAN": {"bader_charge_without_and_with_the_hole_e": [0.29, -0.03], "correction_for_the_hole's_images_already_included_eV": 0.0}}], "agreement_of_the_functionals": {"shifts_whose_sign_they_agree_on": 2, "shifts_whose_sign_they_disagree_on": 0, "other_shifts_within_0.1_eV_of_zero_in_one_or_more": 1, "their_mean_span": "0.11 eV, or 5% of the shifts' mean size"}, "clean_face's_top_atoms'_binding_energies_in_r²SCAN_eV": ["Ru bonded to 3 H and 9 Ru, 0.0 Å deep: 279.77", "Ru bonded to 12 Ru, 2.1 Å deep: 280.10"], "structure": {"about": "In Å, with z along the outward normal. The atoms with lines are numbered, and the rest of the species and the slab's nearest atoms follow.", "cell_ang": [[10.788, 0.0, 0.0], [-5.394, 9.343, 0.0], [0.0, 0.0, 20.0]], "atoms": ["O1 0.00 0.00 0.00", "C2 0.00 0.00 1.42", "Ru3 -1.31 0.76 -1.50", "H 0.89 -0.52 1.78", "H 0.00 1.04 1.77", "H -0.90 -0.51 1.77", "H -2.71 -0.01 -0.50", "H -1.35 2.35 -0.50", "Ru 0.00 -1.52 -1.50", "Ru 1.31 0.76 -1.50", "Ru -1.36 -0.78 -3.63", "Ru 0.00 1.56 -3.63", "Ru -2.70 1.56 -3.59", "Ru 0.00 3.14 -1.51", "Ru -2.72 -1.57 -1.51", "Ru -2.70 3.12 -1.51", "Ru -4.06 0.78 -1.51", "H 1.34 2.35 -0.50", "H -1.37 -2.34 -0.50", "H 1.36 -2.35 -0.50", "H 2.71 0.00 -0.50", "H -4.04 2.33 -0.47", "Ru 2.72 -1.57 -1.52"]}, "run_times": ["the ground state of a slab in VASP, in PBEsol and then RPBE and then r²SCAN (84 atoms): 1,428 s on 16 vCPUs (Intel Xeon).", "a core hole of a slab in VASP, in PBEsol and then RPBE and then r²SCAN, 3 runs (84 atoms): 1,138 to 1,728 s each on 16 vCPUs (AMD EPYC, Intel Xeon)."]}